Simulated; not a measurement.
{"material": "amorphous SiO₂/largely crystalline HfO₂ with an oxide layer of 75% Zr and 25% Hg", "family": "dipole layers between amorphous silica and largely crystalline hafnia", "design": {"dopant": "Zr", "codopant": "Hg", "share": 25}, "added_cations_1e14_per_cm2": {"Hg": 1.81, "Zr": 5.44}, "method": "Learned potentials made this structure. NEP89 quenched the two films, and PET-MAD relaxed them, and then, with every mass set to 25 u, melted the middle of the stack at 5000 K, held it at 3200 K for 4.5 ps, cooled it to 1400 K in 9 ps and then to 100 K, and relaxed it. r²SCAN at 500 eV (PAW, Γ point, dipole correction) then relaxed it for up to 12 steps, towards 0.12 eV/Å. Atoms tagged 0 stayed where the potentials put them, and those tagged 2 moved as one body. The undoped stacks' and crystalline oxides' values were calculated beforehand in the DFT code, with the same PAW files. A threshold shift is the vacuum step of a blank, which is the same stack with a layer of HfO₂, less this stack's.", "check_against_measurements": "This method missed its check: for six elements, differences between mean shifts were 0.32 V off, where 0.25 was allowed and predicting no change gives 0.44. That supports a large change's direction, and not its size. The other quantities are unchecked. No measured shift was compared for Hg. No measured shift was compared for Zr.", "limits": "There is no silicon channel, gate metal or fixed charge, and the layer was put at the interface by hand. The potentials have no explicit long-range electrostatics. PET-MAD's energies favour large dipoles more than r²SCAN's do, so it probably exaggerates differences between layers. The slab's free faces can set its gap. The melt's height is fixed by an assumed volume for each oxide, which the added thickness mostly repeats.", "note": "This is one small glass. Its step scatters from glass to glass by 0.6 to 1.2 V, depending on the layer, so only the mean of many is a prediction. A state's shares are as the DFT code divides it among the atoms, and another division would give other shares.", "zero_of_the_shifts": "The blank only adds HfO₂ to HfO₂, which should shift nothing, yet its vacuum step lies 0.26 ± 0.05 V from that of the stack with no layer, for an unknown cause. So the zero of these shifts is unsure by about that much, and those from the blank were mostly more negative than the measured ones.", "threshold_shift_of_all_cells_V": {"mean": -0.465, "standard_error": 0.078, "cells": 104, "mean_from_the_stack_with_no_layer": -0.166}, "r2SCAN": {"vacuum_step_hafnia_less_silica_eV": -0.855, "slab_gap_eV": 3.174, "highest_filled_state_shares": {"O": 0.94, "Si": 0.0, "Hf": 0.04, "Zr": 0.0, "Hg": 0.01}, "lowest_empty_state_shares": {"O": 0.49, "Si": 0.03, "Hf": 0.02, "Zr": 0.1, "Hg": 0.36}, "threshold_shift_V": -1.148, "largest_force_left_eV_per_angstrom": 0.065, "dopants": {"Hg": {"effective_coordination_number": 2.32, "oxygen_bond_angstrom": 2.063, "share_of_its_oxygens_on_Si": 0.4, "share_of_its_oxygens_on_Hf": 0.4}, "Zr": {"effective_coordination_number": 5.06, "oxygen_bond_angstrom": 2.085, "share_of_its_oxygens_on_Si": 0.44, "share_of_its_oxygens_on_Hf": 0.44}}, "Si_O_Si_bridges": 42, "oxygens_on_one_Si": 12, "O_O_bonds": 0}, "structure_from_the_learned_potentials": {"cell_angstrom": [10.5, 10.5, 30.0], "elements": "O O Si O Si Si Si O O O O Si O O O O O O O Si O Si O Si O Si Si O O Si O Si O O O O O Si O O Si O Si Si O O Si O O O O Si Si O O O Si O Si O O O O O O O O Si O Si Si O Hf O O Hf O Hf O O Hf O Hf O O O O O Hf Hf O O Hf O O O O Hf O O Hf O O O O O O O Hf Hf O O O O Hf O Hf O Hf Hf O O Hf Hf Hf O O Hf O O Hf O Hf O O O O Hf O Hf O O O O O O O Zr Zr Zr Hg O Zr Zr Zr Hg O O O O O O O O O O", "tags": "0111000110110110100101010110110110111100010001011111101100011000100111012211111112222121122112112121121111221221212222211222112122222111221121211111111111111111111111", "positions_angstrom": [[1.367, 3.552, 9.312], [3.141, 4.931, 10.984], [6.746, 5.074, 9.802], [3.806, 2.305, 13.454], [2.68, 0.043, 7.516], [1.785, 3.06, 7.815], [7.221, 2.867, 6.2], [3.23, 1.195, 18.96], [6.661, 5.99, 14.538], [1.906, 1.447, 7.748], [6.229, 9.479, 11.506], [1.909, 4.068, 15.846], [5.672, 4.278, 8.904], [4.794, 8.956, 13.513], [4.244, 6.445, 12.922], [3.459, 10.0, 8.862], [0.866, 3.419, 14.744], [0.466, 3.497, 6.89], [2.461, 7.602, 8.842], [0.022, 3.363, 13.371], [6.526, 1.433, 5.799], [2.096, 7.037, 15.444], [8.234, 2.994, 7.552], [7.618, 9.9, 10.832], [9.153, 5.465, 6.823], [4.536, 5.472, 11.702], [8.297, 1.34, 12.95], [6.089, 9.77, 7.033], [8.119, 0.853, 11.407], [4.321, 2.47, 14.984], [8.081, 5.749, 9.141], [10.478, 8.776, 11.098], [0.887, 3.777, 12.02], [5.876, 3.805, 6.413], [1.039, 7.326, 16.612], [0.626, 9.538, 12.408], [5.726, 6.024, 10.68], [2.042, 3.715, 10.811], [10.291, 7.312, 8.136], [7.688, 7.738, 7.611], [4.943, 3.433, 7.724], [8.85, 8.911, 11.184], [8.811, 6.591, 7.943], [9.366, 3.856, 6.67], [3.839, 0.305, 6.369], [3.874, 8.333, 10.991], [5.399, 0.698, 6.765], [2.852, 2.343, 11.013], [9.31, 4.491, 13.612], [5.323, 4.229, 12.414], [3.099, 2.973, 15.913], [4.693, 9.336, 11.98], [6.395, 3.185, 11.842], [5.242, 8.067, 8.823], [7.368, 3.926, 10.792], [9.802, 1.915, 13.215], [3.756, 8.474, 9.394], [8.5, 3.417, 5.281], [6.584, 8.789, 8.2], [3.784, 0.151, 11.897], [10.263, 9.34, 14.996], [1.533, 9.385, 7.22], [3.312, 3.668, 7.513], [7.314, 9.8, 9.249], [3.344, 3.973, 19.075], [0.505, 9.265, 9.613], [5.182, 1.82, 7.956], [1.029, 9.237, 13.971], [7.337, 2.706, 13.093], [3.982, 1.716, 11.958], [1.046, 8.33, 8.399], [0.307, 7.195, 11.152], [8.433, 9.622, 23.185], [4.935, 0.558, 24.712], [8.295, 6.789, 20.411], [1.491, 0.068, 19.331], [10.156, 1.207, 18.973], [4.893, 5.284, 19.421], [8.496, 9.306, 21.06], [5.21, 9.901, 17.351], [10.113, 2.74, 20.597], [10.18, 5.49, 22.903], [1.428, 4.371, 23.189], [3.183, 0.234, 22.9], [3.181, 5.481, 22.894], [4.966, 1.609, 20.79], [10.183, 0.239, 22.892], [8.441, 4.034, 21.121], [1.516, 5.258, 19.164], [6.682, 6.957, 24.285], [1.43, 0.556, 24.713], [2.274, 10.081, 14.604], [4.951, 0.09, 19.382], [1.428, 2.998, 24.663], [1.448, 6.795, 20.795], [7.87, 2.116, 15.848], [4.927, 3.0, 24.667], [6.84, 8.293, 17.411], [3.18, 2.956, 22.707], [6.264, 6.7, 18.518], [6.759, 2.786, 20.573], [8.429, 5.81, 24.719], [8.624, 7.404, 17.34], [1.416, 9.331, 20.988], [1.366, 4.107, 20.881], [10.179, 9.168, 19.012], [10.181, 8.213, 22.706], [6.681, 8.211, 22.702], [6.646, 7.863, 20.702], [10.182, 6.96, 24.291], [4.932, 5.808, 24.708], [4.929, 9.341, 21.036], [10.183, 2.963, 22.705], [1.429, 1.586, 20.736], [3.182, 6.955, 24.282], [3.182, 8.207, 22.698], [10.183, 1.706, 24.287], [6.683, 0.238, 22.895], [6.682, 1.704, 24.29], [3.207, 2.636, 20.552], [8.45, 1.532, 20.868], [8.433, 0.556, 24.713], [1.432, 9.621, 23.184], [3.182, 1.704, 24.291], [10.18, 7.795, 20.562], [4.96, 4.104, 21.08], [8.431, 8.252, 24.658], [3.145, 7.893, 20.549], [4.931, 8.249, 24.656], [8.434, 2.998, 24.661], [4.931, 4.367, 23.188], [6.682, 5.486, 22.897], [8.432, 4.373, 23.19], [3.181, 6.454, 18.983], [1.483, 10.114, 17.233], [6.438, 8.639, 15.504], [1.434, 8.25, 24.657], [4.933, 9.621, 23.184], [6.764, 9.223, 19.241], [8.427, 0.106, 19.436], [1.434, 5.809, 24.714], [6.745, 1.263, 19.033], [6.677, 2.959, 22.71], [3.524, 7.838, 15.825], [8.159, 4.787, 16.722], [7.677, 0.248, 13.944], [1.518, 7.646, 14.045], [8.423, 5.516, 18.624], [7.392, 4.231, 15.012], [6.839, 0.371, 15.757], [9.409, 2.616, 17.204], [5.479, 1.962, 11.331], [5.161, 7.302, 14.475], [3.278, 9.947, 16.349], [10.166, 8.748, 16.914], [9.904, 6.06, 12.458], [10.306, 6.37, 19.016], [5.561, 3.455, 15.196], [9.803, 3.894, 18.941], [6.679, 4.222, 19.113], [4.746, 0.969, 15.509], [1.258, 4.356, 17.264], [8.176, 10.03, 17.175], [4.942, 6.766, 20.83], [3.215, 9.23, 19.054], [2.487, 5.481, 15.231]]}, "structure_after_r2SCAN": {"cell_angstrom": [10.5, 10.5, 30.0], "elements": "O O Si O Si Si Si O O O O Si O O O O O O O Si O Si O Si O Si Si O O Si O Si O O O O O Si O O Si O Si Si O O Si O O O O Si Si O O O Si O Si O O O O O O O O Si O Si Si O Hf O O Hf O Hf O O Hf O Hf O O O O O Hf Hf O O Hf O O O O Hf O O Hf O O O O O O O Hf Hf O O O O Hf O Hf O Hf Hf O O Hf Hf Hf O O Hf O O Hf O Hf O O O O Hf O Hf O O O O O O O Zr Zr Zr Hg O Zr Zr Zr Hg O O O O O O O O O O", "tags": "0111000110110110100101010110110110111100010001011111101100011000100111012211111112222121122112112121121111221221212222211222112122222111221121211111111111111111111111", "positions_angstrom": [[1.367, 3.552, 9.312], [3.175, 4.853, 10.936], [6.779, 5.032, 9.803], [3.941, 2.156, 13.389], [2.68, 0.043, 7.516], [1.785, 3.06, 7.815], [7.221, 2.867, 6.2], [3.442, 0.793, 18.784], [6.774, 5.742, 14.362], [1.906, 1.447, 7.748], [6.264, 9.342, 11.489], [2.016, 3.799, 15.736], [5.672, 4.278, 8.904], [4.879, 8.817, 13.514], [4.278, 6.321, 12.88], [3.459, 10.0, 8.862], [0.928, 3.167, 14.678], [0.466, 3.497, 6.89], [2.461, 7.602, 8.842], [0.082, 3.187, 13.316], [6.526, 1.433, 5.799], [2.234, 6.739, 15.272], [8.234, 2.994, 7.552], [7.638, 9.815, 10.824], [9.153, 5.465, 6.823], [4.573, 5.363, 11.656], [8.327, 1.194, 12.898], [6.089, 9.77, 7.033], [8.149, 0.775, 11.338], [4.437, 2.246, 14.931], [8.081, 5.749, 9.141], [10.488, 8.678, 11.066], [0.955, 3.636, 11.989], [5.876, 3.805, 6.413], [1.164, 6.991, 16.436], [0.718, 9.37, 12.353], [5.778, 5.979, 10.693], [2.099, 3.625, 10.787], [10.291, 7.312, 8.136], [7.688, 7.738, 7.611], [4.943, 3.433, 7.724], [8.866, 8.821, 11.172], [8.811, 6.591, 7.943], [9.366, 3.856, 6.67], [3.839, 0.305, 6.369], [3.883, 8.252, 10.98], [5.399, 0.698, 6.765], [2.933, 2.258, 10.941], [9.39, 4.323, 13.54], [5.343, 4.087, 12.311], [3.161, 2.66, 15.827], [4.734, 9.216, 11.986], [6.442, 3.06, 11.76], [5.242, 8.067, 8.823], [7.415, 3.853, 10.745], [9.835, 1.754, 13.148], [3.756, 8.474, 9.394], [8.5, 3.417, 5.281], [6.584, 8.789, 8.2], [3.844, 0.04, 11.872], [10.387, 9.068, 14.888], [1.533, 9.385, 7.22], [3.312, 3.668, 7.513], [7.314, 9.8, 9.249], [3.558, 3.574, 18.931], [0.505, 9.265, 9.613], [5.182, 1.82, 7.956], [1.16, 8.991, 13.884], [7.356, 2.557, 13.031], [4.061, 1.603, 11.88], [1.046, 8.33, 8.399], [0.273, 7.085, 11.048], [8.655, 9.149, 23.03], [5.157, 0.085, 24.558], [8.492, 6.366, 20.269], [1.698, -0.352, 19.208], [10.367, 0.77, 18.853], [5.124, 4.865, 19.27], [8.701, 8.855, 20.908], [5.419, 9.57, 17.168], [10.328, 2.303, 20.436], [10.402, 5.017, 22.749], [1.65, 3.898, 23.034], [3.405, -0.239, 22.746], [3.403, 5.009, 22.74], [5.172, 1.164, 20.637], [10.405, -0.234, 22.738], [8.672, 3.597, 20.959], [1.786, 4.886, 19.048], [6.905, 6.485, 24.131], [1.653, 0.083, 24.559], [2.41, 9.824, 14.513], [5.162, -0.318, 19.234], [1.65, 2.525, 24.508], [1.696, 6.37, 20.642], [7.929, 1.822, 15.694], [5.15, 2.527, 24.512], [7.07, 7.9, 17.27], [3.402, 2.483, 22.552], [6.465, 6.302, 18.356], [6.974, 2.356, 20.424], [8.652, 5.337, 24.565], [8.845, 7.057, 17.242], [1.643, 8.88, 20.837], [1.563, 3.66, 20.712], [10.394, 8.742, 18.892], [10.403, 7.74, 22.552], [6.904, 7.738, 22.548], [6.849, 7.439, 20.548], [10.404, 6.487, 24.137], [5.154, 5.336, 24.554], [5.146, 8.897, 20.876], [10.405, 2.49, 22.551], [1.655, 1.144, 20.598], [3.405, 6.482, 24.127], [3.404, 7.734, 22.543], [10.405, 1.233, 24.132], [6.906, -0.234, 22.741], [6.905, 1.231, 24.136], [3.42, 2.211, 20.392], [8.66, 1.092, 20.736], [8.655, 0.084, 24.558], [1.654, 9.148, 23.03], [3.404, 1.232, 24.136], [10.398, 7.349, 20.421], [5.175, 3.653, 20.916], [8.653, 7.779, 24.504], [3.384, 7.481, 20.393], [5.153, 7.777, 24.502], [8.656, 2.525, 24.506], [5.153, 3.894, 23.033], [6.905, 5.013, 22.742], [8.654, 3.9, 23.036], [3.435, 6.074, 18.821], [1.661, 9.741, 17.111], [6.677, 8.334, 15.364], [1.656, 7.777, 24.503], [5.155, 9.148, 23.03], [6.961, 8.817, 19.086], [8.645, -0.32, 19.313], [1.656, 5.336, 24.56], [6.963, 0.862, 18.883], [6.899, 2.487, 22.555], [3.651, 7.54, 15.693], [8.284, 4.508, 16.588], [7.731, 0.03, 13.814], [1.654, 7.4, 13.894], [8.632, 5.109, 18.514], [7.469, 4.0, 14.916], [6.947, 0.033, 15.674], [9.368, 2.198, 17.107], [5.547, 1.836, 11.22], [5.317, 7.102, 14.379], [3.446, 9.669, 16.226], [10.339, 8.432, 16.789], [9.953, 5.904, 12.378], [10.511, 5.906, 18.922], [5.618, 3.291, 15.188], [9.921, 3.399, 18.74], [6.901, 3.81, 18.98], [4.896, 0.743, 15.411], [1.436, 4.127, 17.166], [8.363, 9.679, 17.044], [5.171, 6.317, 20.696], [3.442, 8.834, 18.899], [2.601, 5.178, 15.05]]}, "run_times": ["melt and quench of 2 cells with the learned potential PET-MAD, 64 runs (166 atoms): 2,075 to 6,027 s each on 4 vCPUs (AMD EPYC, Intel Xeon).", "r²SCAN relaxation, 120 runs (166 atoms): 161 to 1,134 s each on 16 vCPUs (AMD EPYC, Intel Xeon).", "HSE06 single point, 3 runs (166 atoms): 475 to 554 s each on 16 vCPUs (AMD EPYC)."]}